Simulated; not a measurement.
{"formula": "Mg4Pt2InAl", "space_group": "P-6m2", "property": "plasma frequency and Fermi velocity", "method": {"name": "r²SCAN", "program": "The DFT code and BoltzTraP2 26.3.1", "known_error": "In our tests on 28 metals, its plasma frequencies missed the measured ones by 13% in the median and were mostly too high, most of all in the magnets Fe and FeSn, at 1.7 and 2.6 times the measured."}, "notes": ["BoltzTraP2 interpolated the bands from 1848 irreducible k-points. The sums over the Fermi surface are at 300 K, without spin–orbit coupling. The plasma frequency is Drude's, unscreened. All electrons are taken to have one mean free path λ, which isn't calculated. Correlations that make electrons heavier are left out."], "structure": {"cell": {"a": 4.506, "c": 8.51}, "sites": [["Mg", "2g", 0, 0, 0.3323], ["Mg", "2h", "1/3", "2/3", 0.1742], ["Pt", "1a", 0, 0, 0], ["Pt", "1d", "1/3", "2/3", 0.5], ["In", "1e", "2/3", "1/3", 0], ["Al", "1f", "2/3", "1/3", 0.5]], "relaxed_in": "r²SCAN", "starting_structure": "a calculated one from the Open Quantum Materials Database"}, "values": {"plasma_frequency_eV": 5.38, "rms_fermi_velocity_1e5_m_per_s": 8.37, "resistivity_times_mean_free_path_1e-16_ohm_m2": 15.1, "lowest_plasma_frequency_eV": 3.54, "highest_plasma_frequency_eV": 6.09, "resistivity_times_mean_free_path_along_best_axis_1e-16_ohm_m2": 12.6, "resistivity_times_mean_free_path_along_worst_axis_1e-16_ohm_m2": 25.8}, "ground_state": {"method": "r²SCAN", "program": "dft", "energy_above_hull_meV_per_atom": 34, "magnetic_order": "none"}, "notes_on_the_results": {"notes": ["The plasma frequency is 6.09 eV in the ab plane and 3.54 along c, with a root mean square of 5.38. On their own k-mesh, these sums have 0.30 states per eV and atom at the Fermi level.", "The resistivity times λ is 12.6 × 10⁻¹⁶ Ω m² in the ab plane and 25.8 along c, with a harmonic mean of 15.1."]}, "run_times": {"this_property": ["r²SCAN single point with band energies, 2 runs (8 atoms, 405 k-points): 19 s (bands at 56 k-points) and 28 s (bands at 135 k-points) on 4 vCPUs (AMD EPYC).", "r²SCAN single point with band energies, 7 runs (8 atoms, 405 k-points): from 9 s (bands at 264 k-points) to 37 s (bands at 1,848 k-points) on 16 vCPUs (AMD EPYC), summing to 1.9 min.", "BoltzTraP2, band interpolation and Boltzmann transport, 5 runs (8 atoms, 6 bands): from 10 s (56 irreducible k-points) to 38 s (1,848 irreducible k-points) on 4 vCPUs (AMD EPYC), summing to 84 s.", "Together these used 39 vCPU-minutes."]}}